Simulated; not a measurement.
{"formula": "Mn2Ru4GaGe", "space_group": "R-3m", "property": "magnetic ground state among collinear orders", "method": {"name": "r²SCAN", "program": "dft", "known_error": "On metals of V to Ni other than oxides and halides in our tests, it told rightly whether a magnet has a net moment or is an antiferromagnet in 82 of 96, made strong magnets' net moments 14% too large on average, and gave moments to 13 of 22 that have no magnetic order. Its competing phases and elements may have used one too. Put on one zero, their energies agreed within 0.13 meV per atom in nine of ten, but about one magnetic run in fifty ended in another state."}, "notes": ["The moments are spins alone, and a site's is that within a sphere whose radius is about 0.4 of its atom's shortest bond.", "Plain r²SCAN's moments in the antiferromagnetic metals that we tested were about right where the measured ones are large, but 1 to 2 μB too high where those are about 2 μB or less. Plain r²SCAN also gives moments, small or large, to many metals that have no magnetic order."], "caution": "Some of these results are doubtful; see the notes after them.", "structure": {"cell": {"a": 4.22, "c": 20.633}, "sites": [["Mn", "6c", 0, 0, 0.2514], ["Ru", "6c", 0, 0, 0.1263], ["Ru", "6c", 0, 0, 0.3761], ["Ga", "3a", 0, 0, 0], ["Ge", "3b", 0, 0, 0.5]], "relaxed_in": "r²SCAN", "starting_structure": "a calculated one, made by putting other elements into a structure from the Materials Project or the Crystallography Open Database and relaxing it with the learned potential PET-OMat"}, "values": {"magnetic_order": "antiferromagnetic", "kind_of_order_is_decided_in_this_method": true, "net_moment_μB_per_formula_unit": 0.0, "site_moments_μB": {"Mn": [3.19, -3.19]}, "list_of_orders": [{"order": "the ground state's order (spins opposed in all of the Mn–Mn pairs at 4.17 Å, none at 4.22 Å and all at 4.26 Å)", "energy_meV_per_magnetic_atom": -71}, {"order": "spins opposed in 1/3 of the Mn–Mn pairs at 4.17 Å, 2/3 at 4.22 Å and 1/3 at 4.26 Å", "energy_meV_per_magnetic_atom": -70}, {"order": "spins opposed in none of the Mn–Mn pairs at 4.17 Å, none at 4.22 Å and all at 4.26 Å", "energy_meV_per_magnetic_atom": -33}, {"order": "spins opposed in all of the Mn–Mn pairs at 4.17 Å, none at 4.22 Å and none at 4.26 Å", "energy_meV_per_magnetic_atom": -29}, {"order": "parallel spins", "energy_meV_per_magnetic_atom": 0}]}, "ground_state": {"method": "r²SCAN", "program": "dft", "energy_above_hull_meV_per_atom": 0}, "notes_on_the_results": {"notes": ["By their coarse meshes of k-points, the list's energies can be several meV off.", "Spins are opposed in all of the Mn–Mn pairs at 4.17 Å and in none at 4.22 Å. The spins form alternating (001) layers, 3.5 Å apart.", "This is the lowest state found from eight collinear starts. The list's distances and energies, per Mn, are from rougher runs with fewer k-points, on the structure relaxed from parallel spins. With the two compared states relaxed and with the full k-points, this state lies 73 meV per Mn below parallel spins. The list leaves out further states, from −16.0 up."]}}